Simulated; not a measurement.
{"guest": "Sc", "face": "tetragonal WSi₂(112)", "about": "Sc in place of Si, from the face inwards. That bears on whether it gathers at the face of a growing film of WSi2, or is buried in it. The face was cut from the crystal with a = 3.23, c = 7.86 Å, with Si outermost. Its outer atoms shift off their symmetric places, in patterns that lie within 0.02 eV a cell of one another.", "method": "Plane-wave PAW DFT in VASP 6.6.1, with its usual datasets at 450 eV. rev-vdW-DF2 made the structures, from the proposals of the learned potential PET-MAD. RPBE, BEEF-vdW and r²SCAN+rVV10 are single points on those, with all lengths scaled to each one's own lattice. The face is an ideal one, in a small cell with no other defect, and energies are electronic unless they say otherwise. The slab is W20Si48, 10.4 Å thick with its lowest 20 atoms held, in a cell of 0.83 nm² by 24 Å. Its k-mesh is 3×2 shifted for structures and 4×4 shifted for energies, which are extrapolated from a Gaussian smearing of 0.2 eV, and have a dipole correction. The slab's runs have no spin, and each state was tested for a magnet from one start in rev-vdW-DF2. Against rev-vdW-DF2's, lengths are +0.5% in RPBE, +0.0% in BEEF-vdW, -0.6% in r²SCAN+rVV10. The guest is counted from solid Sc, and the atom that it replaces from solid Si, which needn't be in equilibrium with this compound.", "search": "One Si atom was replaced in each of 4 of its planes. At each site, PET-MAD relaxed 32 starts up to 1.5 Å off the site, and DFT the lowest one or two that stayed within 2.4 Å of it and left the other atoms on theirs. Any structure in which whole planes of the film had slid was set aside, even if lower, since these values are for the unfaulted film. The guest may be lower between the atoms, on top of the face, or where a neighbour has filled the site, none of which is sought here, and nor is any barrier.", "known_errors": ["Our check against measurements, mostly quoted ones, had only lone atoms in pure metals, with no halogen and only two on a lattice site. It added the interstitials' zero-point energies. For the deepest H's energy against the enthalpy of solution in the bulk, in 14 cases (H), rev-vdW-DF2 was off by a mean 0.11 eV (24% of their mean size), and by 21% in the changes between them, which met our mark. The first figure is 42% in RPBE, 52% in BEEF-vdW and 23% in r²SCAN+rVV10. For the face's state against the deepest, beside the enthalpy of segregation, in 15 cases (C, S, Si and H), rev-vdW-DF2 was off by a mean 0.29 eV (23% of their mean size), and by 56% in the changes between them, which missed our mark. The first figure is 25% in RPBE, 25% in BEEF-vdW and 30% in r²SCAN+rVV10. Those on a lattice site were off by 0.70 eV (50%) and 0.75 eV (79%), against measurements that we had marked beforehand as weak.", "In random samples, the differences between a case's states and tops moved by a mean 0.01 eV (1% of their mean size) and at most 0.10 eV, in 174 cases, with two more k-points each way in rev-vdW-DF2. Lone atoms' formation energies then moved by a mean 0.01 eV (1% of their mean size) and at most 0.14 eV, in 171 cases. The Bader charges' grid wasn't tested.", "Our DFT code, a second code with its own datasets, differed on the energies between states and tops by a mean 0.02 eV (1% of their mean size) and at most 0.14 eV, in 122 cases, and in r²SCAN+rVV10 by a mean 0.02 eV (1% of their mean size) and at most 0.15 eV, in 122 cases. It didn't repeat the formation energies.", "On lattice sites, a larger slab moved those differences in rev-vdW-DF2 by a mean 0.11 eV (13% of their mean size) and at most 0.53 eV, in 18 cases, and the formation energies by a mean 0.09 eV (5% of their mean size) and at most 0.59 eV, in 20 cases.", "Between the atoms, a larger slab moved those differences in rev-vdW-DF2 by a mean 0.08 eV (4% of their mean size) and at most 0.37 eV, in 9 cases, and the formation energies by a mean 0.05 eV (4% of their mean size) and at most 0.20 eV, in 9 cases.", "With three times the starts, on the same potential, 1 of 119 states and 1 of 15 tops were new or over 0.05 eV lower."], "sites": [{"site_under_the_outermost_atoms_Å": 0.0, "the_guest_lies": "in the site", "formation_energy_eV": {"rev-vdW-DF2": -1.07, "RPBE": -0.99, "BEEF-vdW": -1.08, "r²SCAN+rVV10": -1.21, "range": "0.22 eV, 20% of their mean size", "signs": "agree"}, "energy_over_that_at_4.4_Å_eV": {"rev-vdW-DF2": -1.99, "RPBE": -2.12, "BEEF-vdW": -2.15, "r²SCAN+rVV10": -2.29, "range": "0.30 eV, 14% of their mean size", "signs": "agree"}, "in_rev-vdW-DF2": {"move_off_the_site_Å": 0.36, "height_over_the_clean_face's_outermost_atoms_Å": 0.34, "nearest_neighbours_Å": {"W": [2.72, 2.94], "Si": [2.76, 2.78, 2.8, 3.05, 3.08]}, "bader_charge_e": 1.3, "largest_move_of_a_film_atom_Å": 0.22, "it_and_its_neighbours_Å": "Sc 0.00 0.00 0.34; W 0.02 -2.19 -1.27; Si -2.24 1.39 -0.48; Si 2.26 1.39 -0.48; Si 0.01 0.19 -2.46; W 0.02 2.47 -1.25; Si -2.23 -0.88 -1.54; Si 2.27 -0.89 -1.55"}}, {"site_under_the_outermost_atoms_Å": 0.5, "the_guest_lies": "beside or over the vacancy, rather than in it", "formation_energy_eV": {"rev-vdW-DF2": -0.82, "RPBE": -0.76, "BEEF-vdW": -0.85, "r²SCAN+rVV10": -0.98, "range": "0.22 eV, 26% of their mean size", "signs": "agree"}, "energy_over_that_at_4.4_Å_eV": {"rev-vdW-DF2": -1.74, "RPBE": -1.88, "BEEF-vdW": -1.92, "r²SCAN+rVV10": -2.06, "range": "0.32 eV, 17% of their mean size", "signs": "agree"}, "in_rev-vdW-DF2": {"move_off_the_site_Å": 1.63, "height_over_the_clean_face's_outermost_atoms_Å": 0.53, "nearest_neighbours_Å": {"Si": [2.58, 2.85, 2.86, 3.07, 3.11], "W": [2.9, 2.91]}, "bader_charge_e": 1.33, "largest_move_of_a_film_atom_Å": 0.95, "it_and_its_neighbours_Å": "Sc 0.00 0.00 0.53; Si -0.01 0.98 -1.86; Si -1.41 -2.34 -0.27; Si 1.43 -2.35 -0.25; W 2.31 -0.12 -1.23; W -2.32 -0.12 -1.23; Si 2.19 2.09 0.03; Si -2.24 2.09 0.02"}}, {"site_under_the_outermost_atoms_Å": 2.5, "the_guest_lies": "in the site", "formation_energy_eV": {"rev-vdW-DF2": 0.68, "RPBE": 0.92, "BEEF-vdW": 0.82, "r²SCAN+rVV10": 0.83, "range": "0.24 eV, 30% of their mean size", "signs": "agree"}, "energy_over_that_at_4.4_Å_eV": {"rev-vdW-DF2": -0.24, "RPBE": -0.21, "BEEF-vdW": -0.25, "r²SCAN+rVV10": -0.25, "range": "0.04 eV, 17% of their mean size", "signs": "agree"}, "in_rev-vdW-DF2": {"move_off_the_site_Å": 0.14, "height_over_the_clean_face's_outermost_atoms_Å": -2.45, "nearest_neighbours_Å": {"Si": [2.62, 2.67, 2.7, 2.72, 2.72, 3.09, 3.11, 3.13], "W": [2.7, 2.73, 2.74, 2.76, 2.8]}, "bader_charge_e": 1.26, "largest_move_of_a_film_atom_Å": 0.54, "it_and_its_neighbours_Å": "Sc 0.00 0.00 -2.45; Si -0.04 -2.25 -3.79; Si 2.24 -1.08 -1.49; W -0.05 -2.32 -1.09; Si -0.04 2.36 -3.75; Si -0.50 -0.07 0.22; Si -2.35 -1.02 -1.52; W -0.05 2.41 -1.16; W -0.03 0.13 -5.19; W 2.31 1.32 -3.17; W -2.38 1.30 -3.16; Si 2.22 -0.98 -4.37; Si 2.11 1.25 -0.54; Si -2.28 -0.98 -4.37"}}, {"site_under_the_outermost_atoms_Å": 4.4, "the_guest_lies": "in the site", "formation_energy_eV": {"rev-vdW-DF2": 0.92, "RPBE": 1.13, "BEEF-vdW": 1.07, "r²SCAN+rVV10": 1.08, "range": "0.21 eV, 20% of their mean size", "signs": "agree"}, "in_rev-vdW-DF2": {"move_off_the_site_Å": 0.3, "height_over_the_clean_face's_outermost_atoms_Å": -4.11, "nearest_neighbours_Å": {"W": [2.63, 2.65, 2.8, 2.8, 2.99], "Si": [2.66, 2.66, 2.75, 2.8, 2.83, 2.94, 2.94]}, "bader_charge_e": 1.27, "largest_move_of_a_film_atom_Å": 0.33, "it_and_its_neighbours_Å": "Sc 0.00 0.00 -4.11; W 0.00 2.41 -3.06; W 0.00 -2.45 -3.09; Si -2.34 -1.21 -3.77; Si 2.34 -1.21 -3.77; Si 0.00 2.21 -5.73; W -2.34 1.15 -5.12; W 2.34 1.15 -5.12; Si 0.00 -2.28 -5.73; Si 0.00 0.04 -1.28; Si -2.23 1.10 -2.54; Si 2.23 1.09 -2.53; W 0.00 0.00 -7.10"}}], "run_times": ["rev-vdW-DF2 single points on a crystal at several volumes in VASP, 3 runs (2 to 3 atoms): 327 to 442 s each on 16 vCPUs (AMD EPYC, Intel Xeon).", "RPBE single points on a crystal at several volumes in VASP, 3 runs (2 to 3 atoms): 23 to 76 s each on 16 vCPUs (AMD EPYC, Intel Xeon).", "BEEF-vdW single points on a crystal at several volumes in VASP, 3 runs (2 to 3 atoms): 395 to 589 s each on 16 vCPUs (AMD EPYC).", "r²SCAN+rVV10 single points on a crystal at several volumes in VASP, 3 runs (2 to 3 atoms): 231 to 367 s each on 16 vCPUs (AMD EPYC).", "a search with the learned potential PET-MAD, 5 runs (68 atoms): 37 to 108 s each on 16 vCPUs (AMD EPYC, Intel Xeon).", "rev-vdW-DF2 relaxation of a slab in VASP, with the learned potential PET-MAD choosing the steps, 8 runs (68 atoms): 601 to 861 s each on 16 vCPUs (AMD EPYC, Intel Xeon).", "rev-vdW-DF2 single point on a slab in VASP, with Bader's charges by critic2, 5 runs (68 atoms): 535 to 716 s each on 16 vCPUs (AMD EPYC, Intel Xeon).", "RPBE, BEEF-vdW and r²SCAN+rVV10 single points on a slab in VASP, 5 runs (68 atoms): 1,959 to 5,106 s each on 16 vCPUs (AMD EPYC, Intel Xeon).", "rev-vdW-DF2 test for spin in VASP, 5 runs (68 atoms): 966 to 1,250 s each on 16 vCPUs (AMD EPYC, Intel Xeon)."]}